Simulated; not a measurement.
{"formula": "Li2MgSi", "space_group": "P-43m", "property": "elastic stiffness", "method": {"name": "r²SCAN, from the stresses under strains of about 1% with the atoms relaxed, at 0 K", "program": "dft", "known_error": "In our tests of r²SCAN on semiconductors and insulators without moments, the bulk modulus was typically 6% from the measured one (167 crystals), and the shear modulus 4%, mostly too high (57)."}, "notes": ["The constants are the independent ones, in Voigt's notation.", "The first three moduli are a polycrystal's, as Hill's means of Reuss's and Voigt's bounds, and they give the sound speeds and the Debye temperature. The hydrostatic bulk modulus is a single crystal's, in the limit of zero pressure. The minimum conductivity is Cahill's estimate of what vibrations alone would carry in the same solid fully disordered, at high temperature, and isn't the crystal's.", "An elastically stable crystal can still have unstable vibrations.", "The remaining notes are on the crystal's structure and ground state.", "A real form can lie above another if it is made at high pressure or temperature. DFT can also misrank two forms, as r²SCAN puts rutile above anatase, and hcp Co above bcc."], "caution": "The crystal's structure or ground state is in some doubt; see the notes after the results.", "structure": {"cell": {"a": 6.348}, "sites": [["Li", "1a", 0, 0, 0], ["Li", "3d", 0.5, 0, 0], ["Li", "4e", 0.227, 0.227, 0.227], ["Mg", "1b", 0.5, 0.5, 0.5], ["Mg", "3c", 0, 0.5, 0.5], ["Si", "4e", 0.7526, 0.7526, 0.7526]], "relaxed_in": "r²SCAN", "starting_structure": "a calculated one from the Materials Project"}, "values": {"bulk_modulus_GPa": 46.9, "shear_modulus_GPa": 42.5, "young_modulus_GPa": 98.0, "poisson_ratio": 0.15, "elastically_stable": true, "elastic_constants_GPa": {"C11": 79.6, "C12": 30.6, "C44": 61.5}, "density_g_per_cm3": 1.72, "hydrostatic_bulk_modulus_GPa": 46.9, "bulk_modulus_bounds_GPa": [46.9, 46.9], "shear_modulus_bounds_GPa": [38.4, 46.7], "universal_anisotropy_index": 1.1, "bulk_over_shear_modulus": 1.1, "young_moduli_along_x_y_z_GPa": [62.6, 62.6, 62.6], "linear_compressibilities_along_x_y_z_per_TPa": [7.1, 7.1, 7.1], "longitudinal_sound_speed_km_per_s": 7.76, "transverse_sound_speed_km_per_s": 4.97, "mean_sound_speed_km_per_s": 5.46, "debye_temperature_K": 645, "minimum_lattice_thermal_conductivity_W_per_m_K": 1.6}, "ground_state": {"method": "r²SCAN", "program": "dft", "energy_above_hull_meV_per_atom": 7, "magnetic_order": "none"}, "notes_on_the_results": {"notes": ["The remaining notes are on the crystal's structure and ground state.", "The crystal lies 7 meV per atom above another structure of this formula, one from our own calculations in space group P6_3mc.", "In r²SCAN, a gap as narrow as this crystal's is often half the real one, or less."]}, "run_times": {"this_property": ["r²SCAN relaxation in a fixed cell for the elastic constants, 2 runs (16 atoms, 11×11×11 k-mesh, 4 steps): 96 to 98 s each on 16 vCPUs (AMD EPYC)."]}}